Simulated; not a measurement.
{"formula": "Ba2CaAu3Sn4", "space_group": "P-4m2", "property": "Mössbauer parameters", "of": {"nucleus": "119Sn"}, "method": {"name": "r²SCAN", "program": "dft", "known_error": "In our tests its isomer shifts missed 27 measured ones by 0.12 mm/s on average, and its splittings were typically a quarter off, and too large for tin(II)."}, "notes": ["The parameters are for atoms at rest. Velocities are for the γ ray of 23.87 keV. The splitting has the sign of eQVzz, for the excited level's tabulated quadrupole moment Q of −132 mb (Stone, IAEA, INDC(NDS)-0833, 2021). A site's number counts its element's sites in the structure's order.", "The isomer shift is against CaSnO₃ or SnO₂, from the density at the nucleus by a straight line that is fitted to the measured shifts of 27 sites. How well it ranks similar crystals hasn't been tested.", "Spin–orbit coupling is left out, which can move the gradients at and beside Au and Sn. In our tests it moved some heavy elements' by next to nothing, and Bi's in Bi₂Se₃ by over half."], "structure": {"cell": {"a": 4.789, "c": 12.293}, "sites": [["Ba", "2g", 0, 0.5, 0.264], ["Ca", "1a", 0, 0, 0], ["Au", "1b", 0.5, 0.5, 0], ["Au", "2g", 0, 0.5, 0.6236], ["Sn", "1c", 0.5, 0.5, 0.5], ["Sn", "1d", 0, 0, 0.5], ["Sn", "2g", 0, 0.5, 0.8464]], "relaxed_in": "r²SCAN", "starting_structure": "a calculated one from the Alexandria database"}, "values": {"sites": {"Sn1": {"isomer_shift_mm_per_s": 2.23, "quadrupole_splitting_mm_per_s": 0.99, "Vzz_1e21_V_per_m2": -11.9, "asymmetry": 0, "Vzz_axis": "along c"}, "Sn2": {"isomer_shift_mm_per_s": 2.26, "quadrupole_splitting_mm_per_s": 1.08, "Vzz_1e21_V_per_m2": -13.0, "asymmetry": 0, "Vzz_axis": "along c"}, "Sn3": {"isomer_shift_mm_per_s": 2.06, "quadrupole_splitting_mm_per_s": 1.81, "Vzz_1e21_V_per_m2": -20.8, "asymmetry": 0.57, "Vzz_axis": "at right angles to c"}}, "mean_isomer_shift_mm_per_s": 2.15}, "ground_state": {"method": "r²SCAN", "program": "dft", "energy_above_hull_meV_per_atom": 107, "magnetic_order": "none"}, "notes_on_the_results": {"notes": ["By Löwdin's projections, Sn1's valence shell holds 1.55 s and 2.75 p electrons, of which the p orbital along the axis of Vzz holds 1.04 electrons, and the two across it 0.85 each on average; Sn2's valence shell holds 1.55 s and 2.72 p electrons, of which the p orbital along the axis of Vzz holds 1.03 electrons, and the two across it 0.84 each on average; Sn3's valence shell holds 1.48 s and 3.18 p electrons, of which the p orbital along the axis of Vzz holds 1.18 electrons, and the two across it 1.00 each on average. These counts move charge from anions to cations, so they compare only between sites with like neighbours, and to about 0.03 electron. In our tests an imbalance of under 0.2 electron followed the gradient poorly. In a few test crystals an s electron was worth about +3.6 mm/s of shift, and a p electron −0.4."]}, "run_times": {"this_property": ["r²SCAN single point with electric field gradients, 2 runs (10 atoms): 15 s (1,440 k-points) and 24 s (726 k-points) on 16 vCPUs.", "r²SCAN single point (10 atoms, 324 k-points): 94 s on 4 vCPUs (Intel Xeon).", "Together these used 17 vCPU-minutes."]}}